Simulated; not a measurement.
{"formula": "NaTlReCl6", "space_group": "P-31c", "property": "orbital make-up of the electronic states", "method": {"name": "r²SCAN+rVV10, with Löwdin's projections of the states", "program": "our DFT code", "known_error": "In our tests on 61 crystals, our DFT code and VASP agreed within 0.05 eV on a centre and 1 point on a share nine times in ten, but another choice of orbitals often changes a share by 10 to 60% of itself, and typically moves a centre by 0.1 eV, or by 0.3 for an early metal's d and 0.7 for a metal's p."}, "notes": ["Our DFT code projects the states on free atoms' orbitals, made orthogonal by Löwdin's method, and our own script averages over energy, so counts and shares are approximate.", "A shell's centre is the mean energy of the middle 80% of its filled states, over all its element's atoms, and its marks are the means around their 10% and 90% points. Its count includes its share of the bonds, so a formally empty shell has one too.", "Energies are from the valence-band top, and states are counted down to −12 eV, or −17 for Tl 6s, Tl 6p and Cl 3p. A shell may have gaps between its marks, so its centre is a mean and needn't be a level. Weight in a distant band can pull a mark far out, and the centre too.", "The shares of the highest filled and the lowest empty state are means over any states that are degenerate with them. Those within 0.3 eV can differ, since a flatter band nearby can outweigh that state.", "The rest of the states lies in shells that aren't named, such as most elements' outer s, or in no orbital, as between the atoms. Most metals' empty p shells aren't projected on, so their neighbours' counts and shares take in part of that weight.", "These states are calculated without spin–orbit coupling, which would split Re 5d and Tl 6p.", "The remaining notes are on the crystal's structure and ground state.", "Without a U, the gap in r²SCAN+rVV10 of a compound with moments on an open d shell can be several times too narrow.", "With spin–orbit coupling a gap in r²SCAN+rVV10 is usually too narrow, so it needn't be nearer the real one than the gap without.", "The magnetic orders were compared without spin–orbit coupling, which is strong on Re, and can change which is lowest.", "r²SCAN+rVV10 can choose the wrong magnetic order, or give one to a crystal that really has none."], "caution": "The crystal's structure or ground state is in some doubt; see the notes after the results.", "structure": {"cell": {"a": 6.817, "c": 12.764}, "sites": [["Na", "2c", "1/3", "2/3", 0.25], ["Tl", "2b", 0, 0, 0], ["Re", "2d", "2/3", "1/3", 0.25], ["Cl", "12i", 0.044, 0.3927, 0.6421]], "relaxed_in": "r²SCAN+rVV10", "starting_structure": "a calculated one from the Alexandria database"}, "values": {"filled_shells": {"Tl 6s": {"electrons_per_atom": 2.0, "centre_eV": -3.46, "lower_mark_eV": -5.6, "upper_mark_eV": -1.0}, "Tl 6p": {"electrons_per_atom": 0.7, "centre_eV": null, "lower_mark_eV": null, "upper_mark_eV": -1.4}, "Re 5d": {"electrons_per_atom": 4.9, "centre_eV": -3.06, "lower_mark_eV": -4.9, "upper_mark_eV": -0.2}, "Cl 3p": {"electrons_per_atom": 5.4, "centre_eV": -2.85, "lower_mark_eV": -4.9, "upper_mark_eV": -1.4}}, "shares_within_0.3_eV_of_the_valence_band_top_percent": {"Re 5d": 52, "Cl 3p": 42, "Tl 6s": 3, "Tl 6p": 1, "the rest": 2}, "shares_within_0.3_eV_of_the_conduction_band_bottom_percent": {"Re 5d": 75, "Cl 3p": 19, "Tl 6p": 3, "the rest": 3}, "shares_of_the_highest_filled_state_percent": {"Re 5d": 46, "Cl 3p": 44, "Tl 6s": 8, "Tl 6p": 1, "the rest": 1}, "shares_of_the_lowest_empty_state_percent": {"Re 5d": 76, "Cl 3p": 15, "Tl 6p": 5, "the rest": 3}}, "ground_state": {"method": "r²SCAN+rVV10", "program": "our DFT code", "energy_above_hull_meV_per_atom": 64, "magnetic_order": "antiferromagnetic"}, "notes_on_the_results": {"notes": ["Part of Tl 6p lies far down, among the s bands, which pull its lower mark down to −15.2 eV, and can pull its centre too, which comes out at −5.99 eV, so neither is given as a value.", "The remaining notes are on the crystal's structure and ground state.", "The ground state's band edges weren't searched for again with spin–orbit coupling, so its gap with that may be too wide."]}, "run_times": {"this_property": ["Our DFT code, r²SCAN+rVV10 single point with density of states (36 atoms, 36 k-points, 200-point k-mesh for the density of states, spin-polarised): 6.9 min on 16 vCPUs (Intel Xeon)."]}}